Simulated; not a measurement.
{"material": "ZrOs₂ on AlN(0001)", "family": "contacts to nitride semiconductors", "design": {"semiconductor": "AlN", "face": "(0001)", "contact": "ZrOs2"}, "name": "ZrOs₂ on AlN(0001)", "semiconductor": "AlN", "semiconductor_face": "(0001)", "contact": "ZrOs2", "contact_structure": "relaxed from COD 1539255", "contact_space_group": "P6_3/mmc", "spin": "none, so any magnetic order is left out", "terminating_element": null, "segregated_element": null, "method": "Periodic cells of alternating semiconductor and contact, each with two interfaces and its own orientation of the contact, which takes the strain. The learned potential PET-MAD chose each cell's endings and arrangement. Our DFT code then relaxed all but the semiconductor's middle in r²SCAN (PAW, 480 eV). A barrier joins r²SCAN's Fermi level to the bulk's HSE06 band edges through the electrostatic potential in that middle, with spin–orbit coupling in the valence edge. It is the named face's, and the interface energy is the mean of that face's and the opposite one's. The interface energy is against the bulk semiconductor and the strained contact, whose strain energy is the learned potential's, at the chemical potentials given, which are in the middle of any range that is left free, and against the pure element for any added atoms. That with no reservoir has each cell at the potentials that favour it least, of those that the two crystals allow. A relaxation has settled once its forces are under 0.12 eV/Å and the next step promises under 0.03 eV, or once they are under 0.35 eV/Å and two steps have gained under 0.03 eV.", "check_against_measurements": {"summary": "This method failed its comparison with measurements on such contacts. Against published electron barriers of 13 contacts on GaN and AlN, it was 1.16 eV off (root mean square), though studies of n-type and p-type layers differ by more than that among themselves. Within one study, the difference between two contacts was 1.00 eV off, which is worse than the 0.42 eV of predicting none. AlGaN₂, BN, most compounds and interface energies are unchecked. That comparison came before the search was made to favour stoichiometric faces, and a rerun of most of its cases was still worse than predicting none. The calculated gaps of GaN and AlN are 3.15 and 5.61 eV, against a measured 3.43 (Liu et al., MRS Proceedings) and 6.02 (Physical Review B 82, 075208, 2010). So these values are this method's, and aren't known to be a real contact's.", "properties": {}}, "notes": ["with one cell, the barrier is that of the arrangement found, and another search could give a different one", "on this polar face the barrier is rough, as the potential's slope in the semiconductor's middle is followed in a straight line to the face", "every interface is clean and at 0 K; the search lets the outer 3 to 4 Å of each crystal mix, which for a reactive metal can take up most or all of the contact, as that may be only 11 Å thick", "the search is short and can miss the lowest arrangement, and the barriers have no image lowering or band bending", "the k-mesh is shifted to leave out the zone's centre, so states at a band's very edge aren't sampled; a negative barrier means that the Fermi level lies in the band, and its size is rough", "VASP supplied the band edges' small steps from the k-mesh to the true extrema, and the spin–orbit shift", "in choosing the cells, any more or less N than a stoichiometric face has was priced at whichever end of the semiconductor's range of chemical potentials favours it least", "the search could add or remove outer atoms, so the element that meets the contact needn't be the one that usually ends this face"], "electron_barrier_eV": 2.98, "hole_barrier_eV": 2.63, "hse06_band_gap_eV": 5.61, "interface_energy_J_per_m2": 1.59, "interface_energy_with_no_reservoir_J_per_m2": 2.21, "values_are": "means over the cells", "cells_without_a_result": 0, "barrier_standard_error_eV": 0.27, "barrier_standard_error_is": "from the 0.27 eV by which such a contact's cells usually scatter", "chemical_potentials_against_the_elements_eV": {"Al": -1.63, "N": -1.63, "Zr": -0.65, "Os": -0.32}, "cells": [{"contact_face": "(0001)", "contact_strains_percent": [3.5, 3.5], "area_angstrom2": 25.1, "formula": "Al27N27Os12Zr9", "electron_barrier_eV": 2.98, "hole_barrier_eV": 2.63, "interface_energy_J_per_m2": 1.59, "rough_electron_barrier_at_the_opposite_face_eV": 1.27, "k_mesh": [6, 6, 1], "largest_force_eV_per_angstrom": 0.074, "relaxation_settled": true, "thickest_mixed_layer_angstrom": 0.0, "contact_atoms": 21, "contact_atoms_over_3.6_angstrom_from_the_semiconductors": 15, "structure_from_the_learned_potential": {"lattice_angstrom": [[0.0, 5.38, 0.0], [-4.659, -2.69, 0.0], [-1.56, -0.891, 37.401]], "species": ["Os", "Os", "Os", "Zr", "Zr", "Zr", "N", "N", "N", "Al", "Al", "Al", "N", "N", "N", "Al", "Al", "Al", "N", "N", "N", "Al", "Al", "Al", "N", "N", "N", "Al", "Al", "Al", "N", "N", "N", "Al", "Al", "Al", "N", "N", "N", "Al", "Al", "Al", "N", "N", "N", "Al", "Al", "Al", "N", "N", "N", "Al", "Al", "Al", "N", "N", "N", "Al", "Al", "Al", "Zr", "Os", "Zr", "Os", "Os", "Os", "Zr", "Os", "Zr", "Os", "Os", "Os", "Zr", "Os", "Zr"], "cartesian_positions_angstrom": [[-0.657, 4.954, -14.352], [-3.138, 0.781, -14.345], [-0.856, 2.326, -14.349], [-3.105, 3.587, -12.851], [-1.55, 0.894, -12.062], [0.003, 3.584, -11.998], [-1.517, 2.671, -10.347], [-0.032, 5.355, -10.346], [-3.108, 0.038, -10.345], [-3.099, 1.838, -9.656], [-4.62, -0.927, -9.656], [-1.596, -0.917, -9.656], [-4.652, -0.902, -7.801], [-3.105, 1.8, -7.8], [-1.56, -0.901, -7.8], [-0.003, -0.003, -7.159], [-1.55, 2.687, -7.158], [-3.106, 0.002, -7.158], [-3.106, 0.001, -5.291], [-0.002, -0.002, -5.291], [-1.552, 2.688, -5.291], [0.0, 1.792, -4.663], [-1.554, 4.482, -4.663], [-3.106, 1.793, -4.663], [0.0, 1.793, -2.781], [-1.553, 4.483, -2.781], [-3.106, 1.793, -2.781], [-3.106, 0.0, -2.193], [0.0, 0.0, -2.193], [-1.553, 2.69, -2.193], [-3.106, 0.0, -0.294], [0.0, 0.0, -0.294], [-1.553, 2.69, -0.294], [0.0, 1.793, 0.294], [-1.553, 4.483, 0.294], [-3.106, 1.793, 0.294], [0.0, 1.793, 2.193], [-1.553, 4.483, 2.193], [-3.106, 1.793, 2.193], [-3.106, 0.0, 2.781], [0.0, 0.0, 2.781], [-1.553, 2.69, 2.781], [-3.106, 0.0, 4.711], [0.0, 0.0, 4.686], [-1.553, 2.69, 4.671], [-0.018, 1.791, 5.263], [-1.542, 4.47, 5.262], [-3.099, 1.81, 5.263], [-0.033, 1.791, 7.177], [-3.092, 1.824, 7.177], [-1.533, 4.457, 7.177], [-3.106, 0.001, 7.629], [0.0, 0.001, 7.747], [-1.553, 2.692, 7.828], [-3.106, 0.0, 9.478], [-4.659, -2.689, 9.675], [-1.554, 2.69, 9.902], [-4.493, -0.917, 10.295], [-3.21, 1.659, 10.296], [-1.618, -0.74, 10.294], [-1.555, 2.692, 12.378], [-3.106, -0.001, 12.555], [-0.002, 0.004, 13.188], [-0.038, 2.708, 14.741], [-2.308, 1.364, 14.74], [-2.332, 3.998, 14.745], [-0.006, 0.004, 16.244], [-3.111, 0.005, 16.858], [-1.557, 2.693, 17.37], [-1.472, 0.001, 18.894], [-3.924, 1.423, 18.893], [-3.929, -1.41, 18.894], [-1.555, 2.694, 20.474], [-3.109, 0.003, 20.966], [-0.001, 0.003, 21.515]]}, "structure_relaxed_in_r2scan": {"lattice_angstrom": [[0.0, 5.38, 0.0], [-4.659, -2.69, 0.0], [-1.554, -0.902, 37.416]], "species": ["Os", "Os", "Os", "Zr", "Zr", "Zr", "N", "N", "N", "Al", "Al", "Al", "N", "N", "N", "Al", "Al", "Al", "N", "N", "N", "Al", "Al", "Al", "N", "N", "N", "Al", "Al", "Al", "N", "N", "N", "Al", "Al", "Al", "N", "N", "N", "Al", "Al", "Al", "N", "N", "N", "Al", "Al", "Al", "N", "N", "N", "Al", "Al", "Al", "N", "N", "N", "Al", "Al", "Al", "Zr", "Os", "Zr", "Os", "Os", "Os", "Zr", "Os", "Zr", "Os", "Os", "Os", "Zr", "Os", "Zr"], "cartesian_positions_angstrom": [[-0.701, 4.95, -14.362], [-3.135, 0.811, -14.36], [-0.834, 2.301, -14.358], [-3.115, 3.583, -12.893], [-1.555, 0.899, -12.061], [-0.002, 3.582, -12.041], [-1.518, 2.669, -10.286], [-0.035, 5.358, -10.29], [-3.106, 0.042, -10.285], [-3.104, 1.836, -9.656], [-4.622, -0.921, -9.658], [-1.591, -0.917, -9.657], [-4.652, -0.901, -7.766], [-3.106, 1.801, -7.765], [-1.559, -0.9, -7.766], [-0.004, -0.002, -7.168], [-1.549, 2.688, -7.169], [-3.106, 0.004, -7.169], [-3.106, 0.001, -5.274], [-0.001, -0.001, -5.274], [-1.552, 2.689, -5.274], [0.001, 1.793, -4.676], [-1.554, 4.482, -4.676], [-3.106, 1.794, -4.676], [0.0, 1.793, -2.781], [-1.553, 4.483, -2.781], [-3.106, 1.793, -2.781], [-3.106, 0.0, -2.193], [0.0, 0.0, -2.193], [-1.553, 2.69, -2.193], [-3.106, 0.0, -0.294], [0.0, 0.0, -0.294], [-1.553, 2.69, -0.294], [0.0, 1.793, 0.294], [-1.553, 4.483, 0.294], [-3.106, 1.793, 0.294], [0.0, 1.793, 2.193], [-1.553, 4.483, 2.193], [-3.106, 1.793, 2.193], [-3.106, 0.0, 2.781], [0.0, 0.0, 2.781], [-1.553, 2.69, 2.781], [-3.106, -0.0, 4.694], [0.0, 0.001, 4.673], [-1.553, 2.69, 4.658], [-0.018, 1.792, 5.276], [-1.542, 4.469, 5.276], [-3.098, 1.81, 5.276], [-0.033, 1.792, 7.169], [-3.091, 1.824, 7.169], [-1.536, 4.456, 7.169], [-3.106, 0.001, 7.662], [-0.0, 0.001, 7.773], [-1.553, 2.691, 7.864], [-3.106, 0.002, 9.484], [-4.659, -2.688, 9.664], [-1.554, 2.691, 9.881], [-4.5, -0.918, 10.32], [-3.206, 1.667, 10.321], [-1.613, -0.746, 10.319], [-1.551, 2.697, 12.429], [-3.108, -0.004, 12.612], [-0.003, 0.002, 13.21], [-0.027, 2.708, 14.762], [-2.299, 1.355, 14.764], [-2.344, 3.996, 14.765], [-0.004, -0.004, 16.278], [-3.11, -0.009, 16.879], [-1.556, 2.68, 17.401], [-1.481, -0.01, 18.912], [-3.926, 1.414, 18.908], [-3.929, -1.418, 18.913], [-1.556, 2.686, 20.519], [-3.111, 0.001, 20.97], [-0.002, -0.005, 21.517]]}}], "notes_on_the_results": {"notes": ["the search could add or remove atoms at the chemical potentials given, as if from a reservoir, and the interface energy includes what that gained; had the two crystals been their only source, with pure elements left over, the same cells would give 2.21 J/m², or less if those elements reacted in turn"]}, "run_times": ["structure search with the learned potential PET-MAD (75 atoms): 474 s on 16 vCPUs (AMD EPYC).", "r²SCAN relaxation in our DFT code (75 atoms): 124 s on 16 vCPUs (AMD EPYC).", "r²SCAN single point in our DFT code (75 atoms): 276 s on 16 vCPUs (AMD EPYC)."]}